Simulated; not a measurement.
{"reaction": "[Sc(H₂O)₇]³⁺ + Br⁻ ⇌ [ScBr(H₂O)₅]²⁺ + 2 H₂O", "what": "Binding of Br⁻, to give Sc(III) with 1 × bromide, at a net charge of +2", "ligand": {"name": "bromide", "as_a_neutral_molecule": "HBr", "SMILES_without_its_movable_protons,_and_with_its_donors_numbered": "[Br-:1]"}, "about": "An equilibrium in water at 25 °C and infinite dilution, of the sort that decides what wet etches, cleans and polishes dissolve and keep in solution. A complex here has one central atom, and is given in its lowest form found, with whatever number of bound waters that has. Ions and ligands are crossed to fill series, so many of these species would really precipitate, polymerise or react further, or form too slowly to be seen, and none of that is considered.", "series": ["Binding of Br⁻, to give M(III) with 1 × bromide, at a net charge of +2", "Binding of L, with a charge of −1, to give Sc(III) with 1 × L, at a net charge of +2", "Binding of Br⁻, to give Sc(III) with n × bromide, at a net charge of +3 − n"], "method": {"solvent": "There are two models of the water, both inside a continuum. The fuller one gives each solute 12 explicit outer waters, beyond any that are bound to its centre. The other has no outer waters. The continuum has no hydrogen bonds, and hydrates small or highly charged ions too weakly, so without outer waters a reaction that neutralises charge is often too favourable by many powers of ten.", "structures": "The learned potential OrbMol-v2, with a cheap continuum and corrections from DFT, searched the number of bound waters, the donors, the protons' places, the shape and the conformation. The lowest forms were then relaxed in B3LYP-D4 by PySCF, in C-PCM water with SMD's radii, with def2-SVP on H to F, def2-TZVP on heavier atoms (less the main groups' f functions), and diffuse functions on N, chalcogens and halogens. They were ranked by their free energy in ωB97M-V, the main method, less 8 kJ/mol for each bound water, which is our estimate of its gain from outer waters. The lowest was given outer waters, as were any close second and any likely form with one or two more bound waters, which may last only among outer ones. The lowest of those was then taken, by that method and the potential's vibrations, or by DFT's own where those were in doubt. It's used in every method. The model with no outer waters uses the form from which that cluster was begun, which needn't be its own lowest. Except under its clusters, a species is described below as it is with no outer waters.", "outer_waters": "The learned potential searched about 250 arrangements of the outer waters on that form, and B3LYP-D4 relaxed the whole of the likeliest cluster in which the solute keeps its protons and ligands. Its vibrations are from one-sided differences of DFT's forces, less the potential's estimate of their anharmonic error. A solute X has the chemical potential of X(H₂O)₁₂, less that of (H₂O)₁₂ at a twelfth of the liquid's concentration. One minimum so stands for the liquid's many arrangements. Bound waters may come off as it relaxes, which leaves more than 12 outer ones, and those further ones are subtracted at water's own chemical potential. The solute's conformation isn't searched again among the waters, so it may keep an inner hydrogen bond that they would really open. A free ligand, or an ion with only water's ligands, usually has the mean of two or three independent searches. Any CCSD(T) value with outer waters is ωB97M-V's, plus what CCSD(T) changes in the reaction without them, in which each proton is for this counted as H₃O⁺ less H₂O. There is none if a species has another form among the waters.", "free_energies": "All methods share the terms for nuclear motion: a rigid rotor with B3LYP-D4's unscaled harmonic vibrations, from differences of its forces, with Grimme's free-rotor entropy for modes under about 100 cm⁻¹. Small imaginary wavenumbers, which waters' nearly free turns often give, count as real. The terms include the spin's multiplicity and the symmetry number, which for a complex and its clusters is that of its donors on the nearest ideal polyhedron, halved if it's chiral and its ligand isn't. A linear complex has the whole molecule's, if that is larger. Other forms, conformers and orbital degeneracy aren't counted. Solutes are at 1 mol/L, and water is the pure liquid.", "energies": "Final energies are single points by PySCF, in the def2-TZVPD basis with density fitting, in SMD's continuum of water at 25 °C, with SMD18's radii for Br and I and at least 2 Å for each metal. Elements past Kr have def2's scalar-relativistic core potentials, and there is no other relativity, no spin–orbit coupling and no counterpoise correction. The second continuum is C-PCM, with 1.2 times the van der Waals radii (1.32 Å for H, and at least 2.4 Å for metals) and no surface tensions. The values in a vacuum are on the same structures. There most ions with two or more negative charges don't bind their last electrons, which only the basis holds in. CCSD(T) is a composite estimate of its basis limit in a vacuum, with ωB97M-V's solvation energy added: Hartree–Fock in quadruple zeta, MP2's correlation extrapolated from triple and quadruple zeta (both by PySCF), and Psi4's DLPNO-CCSD(T) less its local MP2 in triple zeta, with its normal cut-offs, but for a tight one on pairs and looser ones on triples. The bases are jun-cc-pV(n+d)Z for H, B to F and Al to Cl, cc-pwCVnZ for the d block, and aug-cc-pwCVnZ less its highest diffuse shell for the heavier p block, with core potentials from Cu on. The d block's outer cores and the heavier p block's d shells are correlated, and other cores are frozen. On 14 small reactions of ours, the local approximation was 0.014 eV (0.6% of their mean size) from canonical CCSD(T) on average, and at most 0.04 eV (3%), and bound every complex a little too weakly.", "water": "With outer waters, a water molecule's chemical potential is the step from (H₂O)₁₂ to (H₂O)₁₃, by the means of about 16 searches of each. Without them, it's that of one molecule in the continuum, at 55.34 mol/L.", "properties": "Charges, spins and Wiberg's bond orders are of ωB97M-V's orbitals in SMD, in intrinsic atomic orbitals that are built on the free atoms' Hartree–Fock orbitals. The frontier levels are that calculation's too, where the lowest empty one is often a diffuse state, and the dipole is about the centre of mass.", "tests": "Of 464 species that were searched again with twice the starts, 13 came out over 14 kJ/mol lower with outer waters, which is 2.5 powers of ten in a constant, and 13 as much higher. The largest fall was 25 kJ/mol. Of 925 searches of outer waters on ions that had several, 1 ended over 25 kJ/mol above their middle one, or the lower of two. Such a stray is left out, but wouldn't be noticed in a complex with a ligand, which nearly always has only one. In 189 reactions with no outer waters, ωB97M-V/def2-QZVPPD was 2.9 kJ/mol from the main method on average (4.2% of their free energies' mean size). In 189 reactions with no outer waters, ωB97M-V by Psi4 was 0.9 kJ/mol from the main method on average (1.3% of their free energies' mean size).", "runs": "The runs below include those on rival forms, whose warnings needn't apply to the forms that are used."}, "results": [{"model": "with 12 outer waters", "equation": "[Sc(H₂O)₇]³⁺ + Br⁻ ⇌ [ScBr(H₂O)₅]²⁺ + 2 H₂O", "known_error": "Against 553 binding constants that were measured, or follow from measured constants, ωB97M-V's values with 12 outer waters were 2.5 powers of ten off on average (50% of their mean size), with a mean error of +1.8. The other methods' average misses were: PBE0-D3(BJ) 3.3, r²SCAN-D4 2.9, CCSD(T) 2.5 (on 131). Between like-charged cases that differ only in the ion or the ligand, the 2741 changes were off by 67% of their measured mean size, and 92% of the 1754 of a power of ten or more had the right sign. Within one oxidation state, the 2708 changes were off by 67% of their measured mean size, and 92% of the 1736 of a power of ten or more had the right sign. The check of ωB97M-V, whose marks were 2 powers of ten, 50% and 85%, was missed. For the 270 with a ligand that we class, like this one, as binding by one donor, the mean error was +0.3, with a standard deviation of 1.9. For the 51 with this case's charges, the mean error was +0.3, with a standard deviation of 2.1. For the 7 with this ion, the mean error was +0.7, with a standard deviation of 2.4. For the 9 with this ligand, the mean error was −0.7, with a standard deviation of 1.3.", "scatter": "Independent searches of one solute's outer waters scatter by about 6 kJ/mol, which here is a standard deviation of about 1.4 in the value.", "log₁₀ K of binding": {"ωB97M-V": 0.3, "PBE0-D3(BJ)": 3.1, "r²SCAN-D4": 0.9, "CCSD(T)": 2.3}, "agreement": "The 4 methods agree in sign, and span 2.8. They share the structures and the model of the water, whose errors aren't in that spread."}, {"model": "with no outer waters", "equation": "[Sc(H₂O)₇]³⁺ + Br⁻ ⇌ [ScBr(H₂O)₅]²⁺ + 2 H₂O", "known_error": "Against 553 binding constants that were measured, or follow from measured constants, ωB97M-V's values with no outer waters were 9.3 powers of ten off on average (185% of their mean size), with a mean error of +9.3. The other methods' average misses were: PBE0-D3(BJ) 10.0, r²SCAN-D4 10.1, LC-ωPBE-D3(BJ) 10.4, CCSD(T) 9.1 (on 188). Between like-charged cases that differ only in the ion or the ligand, the 2741 changes were off by 121% of their measured mean size, and 93% of the 1754 of a power of ten or more had the right sign. Within one oxidation state, the 2708 changes were off by 120% of their measured mean size, and 93% of the 1736 of a power of ten or more had the right sign. The check of ωB97M-V, whose marks were 2 powers of ten, 50% and 85%, was missed. For the 270 with a ligand that we class, like this one, as binding by one donor, the mean error was +6.9, with a standard deviation of 5.1. For the 51 with this case's charges, the mean error was +10.5, with a standard deviation of 5.4. For the 7 with this ion, the mean error was +13.3, with a standard deviation of 3.9. For the 9 with this ligand, the mean error was +8.0, with a standard deviation of 1.6.", "log₁₀ K of binding": {"ωB97M-V": 5.4, "PBE0-D3(BJ)": 7.2, "r²SCAN-D4": 5.7, "LC-ωPBE-D3(BJ)": 7.4, "CCSD(T)": 7.4}, "agreement": "The 5 methods agree in sign, and span 2.0, or 37% of ωB97M-V's value. They share the structures and the model of the water, whose errors aren't in that spread.", "in_another_continuum": {"ωB97M-V in C-PCM": 6.8}}], "free_energy's_parts_kJ_per_mol": {"ωB97M-V energy in a vacuum": -1106.9, "ωB97M-V SMD solvation": 1129.2, "B3LYP-D4 nuclear motion, with spin and symmetry": -52.9, "total with no outer waters": -30.7, "ωB97M-V change to the model with outer waters": 28.9, "total with 12 outer waters": -1.7}, "second_search": {"about": "The species were searched again, with twice the starts and other random numbers, and their outer waters once more. The record's other values are the first search's.", "equation": "[Sc(H₂O)₇]³⁺ + Br⁻ ⇌ [ScBr(H₂O)₅]²⁺ + 2 H₂O", "ωB97M-V's log₁₀ K of binding": {"with 12 outer waters": -1.1, "with no outer waters": 5.3}, "ωB97M-V_free_energy_above_the_first_search's_form_with_no_outer_waters_kJ_per_mol": {"[Sc(H₂O)₇]³⁺": -3.8, "Br⁻": 0.0, "[ScBr(H₂O)₅]²⁺": -3.2}}, "species": [{"species": "[Sc(H₂O)₇]³⁺", "spin": "singlet", "coordination_number": 7, "shape": "capped octahedral", "bonds_to_the_centre": [{"donor": "H₂O", "B3LYP-D4_lengths_Å": [2.16, 2.173, 2.178, 2.189, 2.195, 2.199, 2.212], "ωB97M-V_bond_orders": [0.38, 0.36, 0.37, 0.35, 0.35, 0.35, 0.33]}], "ωB97M-V_charges_e": {"Sc": 1.55, "H₂O, on average": 0.21}, "most_positive_proton": {"on": "O", "ωB97M-V_charge_e": 0.447, "B3LYP-D4_bond_length_Å": 0.972}, "ωB97M-V_levels_eV": {"highest filled": -12.753, "lowest empty": 0.235}, "ωB97M-V_dipole_D": 4.63, "ωB97M-V_SMD_solvation_energy_kJ_per_mol": -1905.3, "CCSD_T1_diagnostic": 0.0109, "B3LYP-D4_zero_point_energy_kJ_per_mol": 456.4, "symmetry_number": 3, "searched": {"relaxations by the learned potential": 264, "constitutions ranked by DFT": 11, "forms that DFT began to relax": 6}, "other_forms": [{"form": "[Sc(H₂O)₈]³⁺", "spin": "singlet", "shape": "square antiprismatic", "donors": {"H₂O": 8}, "free_energy_above_it_with_no_outer_waters_kJ_per_mol": {"ωB97M-V": 6.5, "PBE0-D3(BJ)": 12.3, "r²SCAN-D4": 4.6, "LC-ωPBE-D3(BJ)": 13.4}}, {"form": "[Sc(H₂O)₆]³⁺", "spin": "singlet", "shape": "octahedral", "donors": {"H₂O": 6}, "free_energy_above_it_with_no_outer_waters_kJ_per_mol": {"ωB97M-V": -2.6, "PBE0-D3(BJ)": -6.2, "r²SCAN-D4": 3.5, "LC-ωPBE-D3(BJ)": -10.1}}], "forms_compared_with_outer_waters": {"about": "Each is from its own search, and as DFT left it. Their free energies are by ωB97M-V and the learned potential's vibrations, and are unsure by about 10 kJ/mol. ", "forms": [{"form": "[Sc(H₂O)₇]³⁺", "spin": "singlet", "shape": "capped trigonal prismatic", "donors": {"H₂O": 7}, "free_energy_kJ_per_mol": 0}, {"form": "[Sc(H₂O)₈]³⁺", "spin": "singlet", "shape": "square antiprismatic", "donors": {"H₂O": 8}, "free_energy_kJ_per_mol": 9}]}, "its_clusters_with_outer_waters": [{"hydrogen_bonds_given_to_the_outer_waters": 12, "hydrogen_bonds_taken_from_them": 1, "ωB97M-V_charge_on_them_e": 0.93, "B3LYP-D4_bonds_to_the_centre_Å": {"H₂O": [2.141, 2.158, 2.164, 2.188, 2.199, 2.228, 2.256]}, "ωB97M-V_chemical_potential_less_that_with_no_outer_waters_kJ_per_mol": -60.4}, {"hydrogen_bonds_given_to_the_outer_waters": 13, "hydrogen_bonds_taken_from_them": 3, "ωB97M-V_charge_on_them_e": 0.87, "B3LYP-D4_bonds_to_the_centre_Å": {"H₂O": [2.143, 2.181, 2.2, 2.211, 2.22, 2.227, 2.238]}, "ωB97M-V_chemical_potential_less_that_with_no_outer_waters_kJ_per_mol": -45.9}]}, {"species": "Br⁻", "spin": "singlet", "ωB97M-V_most_negative_donor's_charge_e": -1.0, "ωB97M-V_levels_eV": {"highest filled": -8.432, "lowest empty": 1.622}, "ωB97M-V_dipole_D": 0.0, "ωB97M-V_SMD_solvation_energy_kJ_per_mol": -253.0, "CCSD_T1_diagnostic": 0.0053, "B3LYP-D4_zero_point_energy_kJ_per_mol": 0.0, "symmetry_number": 1, "its_clusters_with_outer_waters": [{"hydrogen_bonds_given_to_the_outer_waters": 0, "hydrogen_bonds_taken_from_them": 4, "ωB97M-V_charge_on_them_e": -0.25, "ωB97M-V_chemical_potential_less_that_with_no_outer_waters_kJ_per_mol": -22.8}, {"hydrogen_bonds_given_to_the_outer_waters": 0, "hydrogen_bonds_taken_from_them": 5, "ωB97M-V_charge_on_them_e": -0.27, "ωB97M-V_chemical_potential_less_that_with_no_outer_waters_kJ_per_mol": -19.4}, {"hydrogen_bonds_given_to_the_outer_waters": 0, "hydrogen_bonds_taken_from_them": 4, "ωB97M-V_charge_on_them_e": -0.24, "ωB97M-V_chemical_potential_less_that_with_no_outer_waters_kJ_per_mol": -23.0}]}, {"species": "[ScBr(H₂O)₅]²⁺", "spin": "singlet", "coordination_number": 6, "shape": "octahedral", "opposite_each_other": ["Br and H₂O", "H₂O and H₂O", "H₂O and H₂O"], "bonds_to_the_centre": [{"donor": "Br", "B3LYP-D4_lengths_Å": [2.558], "ωB97M-V_bond_orders": [0.86]}, {"donor": "H₂O", "B3LYP-D4_lengths_Å": [2.131, 2.132, 2.14, 2.153, 2.164], "ωB97M-V_bond_orders": [0.4, 0.4, 0.39, 0.37, 0.35]}], "ωB97M-V_charges_e": {"Sc": 1.36, "Br": -0.47, "H₂O, on average": 0.22}, "most_positive_proton": {"on": "O", "ωB97M-V_charge_e": 0.453, "B3LYP-D4_bond_length_Å": 0.972}, "ωB97M-V_levels_eV": {"highest filled": -10.12, "lowest empty": 0.271}, "ωB97M-V_dipole_D": 20.02, "ωB97M-V_SMD_solvation_energy_kJ_per_mol": -967.6, "CCSD_T1_diagnostic": 0.0122, "B3LYP-D4_zero_point_energy_kJ_per_mol": 316.8, "symmetry_number": 4, "searched": {"relaxations by the learned potential": 132, "constitutions ranked by DFT": 6, "forms that DFT began to relax": 6}, "other_forms": [{"form": "[ScBr(H₂O)₇]²⁺", "spin": "singlet", "shape": "square antiprismatic", "donors": {"Br": 1, "H₂O": 7}, "free_energy_above_it_with_no_outer_waters_kJ_per_mol": {"ωB97M-V": 13.1, "PBE0-D3(BJ)": 22.7, "r²SCAN-D4": 9.9, "LC-ωPBE-D3(BJ)": 26.5}}, {"form": "[ScBr(H₂O)₆]²⁺", "spin": "singlet", "shape": "pentagonal bipyramidal", "donors": {"Br": 1, "H₂O": 6}, "free_energy_above_it_with_no_outer_waters_kJ_per_mol": {"ωB97M-V": 8.8, "PBE0-D3(BJ)": 14.4, "r²SCAN-D4": 6.2, "LC-ωPBE-D3(BJ)": 15.9}}], "B3LYP-D4_harmonic_wavenumbers_cm⁻¹": "50 62 88 101 108 112 121 124 130 130 142 155 164 166 176 179 186 218 228 260 348 358 399 412 416 490 504 505 518 542 1554 1560 1562 1564 1568 3734 3734 3737 3738 3742 3813 3815 3816 3818 3822", "B3LYP-D4_atoms_Å": "Sc 0.000 0.000 0.000; Br 2.339 -1.005 -0.249; O 0.105 1.236 -1.759; O -0.532 -1.051 1.786; O -0.893 -1.543 -1.167; O 0.742 1.620 1.170; O -1.963 0.891 0.183; H -2.499 0.849 0.992; H 0.057 0.868 -2.657; H -0.480 -2.340 -1.537; H -1.131 -1.816 1.809; H 0.171 2.307 1.553; H 0.677 2.021 -1.802; H -0.538 -0.649 2.670; H -1.851 -1.609 -1.321; H 1.648 1.783 1.482; H -2.250 1.673 -0.318", "its_clusters_with_outer_waters": [{"hydrogen_bonds_given_to_the_outer_waters": 10, "hydrogen_bonds_taken_from_them": 3, "ωB97M-V_charge_on_them_e": 0.85, "B3LYP-D4_bonds_to_the_centre_Å": {"Br": [2.655], "H₂O": [2.123, 2.126, 2.128, 2.135, 2.148]}, "ωB97M-V_chemical_potential_less_that_with_no_outer_waters_kJ_per_mol": -64.0}], "the_first_cluster's_B3LYP-D4_atoms_Å": "Sc 0.000 0.000 0.000; Br 2.486 -0.927 -0.080; O 0.207 0.926 -1.905; O -0.453 -0.798 1.918; O -0.705 -1.802 -0.872; O 0.737 1.781 0.918; O -1.979 0.835 -0.009; H -2.528 0.858 0.819; H 0.709 0.510 -2.653; H -0.337 -2.174 -1.729; H -1.326 -1.245 2.073; H 0.112 2.548 1.081; H 0.280 1.914 -1.995; H -0.268 -0.189 2.691; H -1.689 -1.918 -0.876; H 1.593 2.153 0.573; H -2.120 1.712 -0.461; O -3.500 0.806 2.224; H -4.441 0.981 2.065; H -3.430 -0.164 2.393; O -2.237 3.284 -1.022; H -3.008 3.600 -1.517; H -1.440 3.479 -1.572; O 1.536 -0.317 -3.895; H 2.502 -0.291 -3.803; H 1.356 -0.008 -4.798; O 1.134 5.097 -0.022; H 1.995 4.792 0.306; H 0.484 4.760 0.632; O 0.286 -2.678 -3.149; H 0.798 -1.903 -3.480; H 0.938 -3.386 -3.033; O -3.377 -1.714 -0.556; H -4.078 -2.046 -1.138; H -3.381 -0.744 -0.646; O -0.918 3.805 1.379; H -1.372 3.514 2.205; H -1.572 3.723 0.652; O 0.221 1.013 3.748; H 0.767 1.443 3.066; H -0.565 1.605 3.820; O 0.242 3.597 -2.104; H 0.456 4.015 -2.951; H 0.657 4.159 -1.397; O -2.017 2.617 3.600; H -2.477 3.038 4.342; H -2.654 1.972 3.205; O -2.918 -1.854 2.155; H -3.197 -2.008 1.222; H -3.156 -2.647 2.658; O 3.118 2.460 -0.118; H 2.995 2.876 -0.987; H 3.349 1.534 -0.320"}], "run_times": ["a search by a learned potential (OrbMol-v2, with a cheap continuum), with single points by B3LYP-D4 in C-PCM water in PySCF, 2 runs (3 to 28 atoms): 18 to 490 s each on 8 vCPUs (AMD EPYC).", "relaxation of the likeliest forms by B3LYP-D4 in C-PCM water, in PySCF, 6 runs (17 to 28 atoms): 87 to 1,197 s each on 8 vCPUs (AMD EPYC, Intel Xeon).", "a search by a learned potential (OrbMol-v2, with a cheap continuum), with single points and forces by B3LYP-D4 in C-PCM water in PySCF, 2 runs (26 to 28 atoms): 214 to 324 s each on 8 vCPUs (AMD EPYC, Intel Xeon).", "relaxation of the likeliest forms by B3LYP-D4 in C-PCM water, in PySCF (3 atoms): 17 s on 4 vCPUs (AMD EPYC).", "vibrations by B3LYP-D4 in C-PCM water, in PySCF (3 atoms): 5 s on 4 vCPUs (AMD EPYC).", "def2-TZVPD single points in PySCF, in four functionals in SMD water, and in ωB97M-V also in C-PCM and a vacuum, 19 runs (1 to 25 atoms): 11 to 967 s each on 4 vCPUs (AMD EPYC, Intel Xeon).", "vibrations by B3LYP-D4 in C-PCM water, in PySCF, 13 runs (17 to 25 atoms): 213 to 773 s each on 16 vCPUs (AMD EPYC, Intel Xeon).", "a search of outer waters by a learned potential (OrbMol-v2, with a cheap continuum), 16 runs (37 to 61 atoms): 426 to 1,199 s each on 32 vCPUs (AMD EPYC, Intel Xeon).", "relaxation with outer waters by B3LYP-D4 in C-PCM water, in PySCF, 16 runs (37 to 61 atoms): 309 to 1,935 s each on 16 vCPUs (AMD EPYC, Intel Xeon).", "def2-TZVPD single points in PySCF, in three functionals in SMD water, 9 runs (56 to 61 atoms): 650 to 1,487 s each on 32 vCPUs (AMD EPYC, Intel Xeon).", "vibrations with outer waters by B3LYP-D4 in C-PCM water, in PySCF, 14 runs (37 to 58 atoms): 790 to 4,048 s each on 32 vCPUs (AMD EPYC, Intel Xeon).", "single point by B3LYP-D4 in C-PCM water, in PySCF (1 atoms): 13 s on 4 vCPUs (AMD EPYC).", "def2-TZVPD single points in PySCF, in three functionals in SMD water, 4 runs (37 atoms): 606 to 923 s each on 8 vCPUs (AMD EPYC, Intel Xeon).", "def2-TZVPD single points in PySCF, in three functionals in SMD water, 2 runs (53 atoms): 960 to 1,185 s each on 16 vCPUs (AMD EPYC).", "a search by a learned potential (OrbMol-v2, with a cheap continuum), with single points by B3LYP-D4 in C-PCM water in PySCF (28 atoms): 265 s on 16 vCPUs (AMD EPYC).", "a search by a learned potential (OrbMol-v2, with a cheap continuum), with single points and forces by B3LYP-D4 in C-PCM water in PySCF, 2 runs (26 to 28 atoms): 302 to 327 s each on 16 vCPUs (AMD EPYC).", "a search for forms with more bound waters by a learned potential (OrbMol-v2, with a cheap continuum), with single points by B3LYP-D4 in C-PCM water in PySCF (23 atoms): 74 s on 8 vCPUs (AMD EPYC)."]}